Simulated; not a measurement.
{"formula": "LaPdAgZn", "space_group": "R3m", "property": "orbital make-up of the electronic states", "method": {"name": "r²SCAN, with Löwdin's projections of the states", "program": "our DFT code", "known_error": "In our tests on 61 crystals, our DFT code and VASP agreed within 0.05 eV on a centre and 1 point on a share nine times in ten, but another choice of orbitals often changes a share by 10 to 60% of itself, and typically moves a centre by 0.1 eV, or by 0.3 for an early metal's d and 0.7 for a metal's p."}, "notes": ["Our DFT code projects the states on free atoms' orbitals, made orthogonal by Löwdin's method, and our own script averages over energy, so counts and shares are approximate.", "A shell's centre is the mean energy of the middle 80% of its filled states, over all its element's atoms, and its marks are the means around their 10% and 90% points. Its count includes its share of the bonds, so a formally empty shell has one too.", "In our tests against measurement (in arXiv:1505.05245 and arXiv:2007.11150), r²SCAN put the d states of Zn and Cd 1.6 to 3.2 eV too high.", "Energies are from the Fermi level, and states are counted down to −12 eV, or −17 for La 5d and Zn 3d. A shell may have gaps between its marks, so its centre is a mean and needn't be a level. Weight in a distant band can pull a mark far out, and the centre too.", "Densities of states are of both spins, and are converged to about 5%, except beside narrow peaks and in dips. Those at the Fermi level are averaged over about 0.1 eV, so beside a steep edge they take in its tail.", "The d shell of La is wide enough to take in part of the neighbours' states, so its weight in the filled states and at the Fermi level can be too high.", "The f shell of La is empty in the free atom, so its count is mixed in from other states, and its weight in the filled states and at the Fermi level depends much on the projection."], "caution": "Some of these results are doubtful; see the notes after them.", "structure": {"cell": {"a": 4.499, "c": 14.798}, "sites": [["La", "3a", 0, 0, 0], ["Pd", "3a", 0, 0, 0.2106], ["Ag", "3a", 0, 0, 0.7919], ["Zn", "3a", 0, 0, 0.5169]], "relaxed_in": "r²SCAN", "starting_structure": "a calculated one from the Alexandria database"}, "values": {"filled_shells": {"La 5d": {"electrons_per_atom": 2.3, "centre_eV": -2.34, "lower_mark_eV": -5.7, "upper_mark_eV": -0.3}, "La 4f": {"electrons_per_atom": 0.2, "centre_eV": -2.24, "lower_mark_eV": -5.4, "upper_mark_eV": -0.2}, "Pd 4d": {"electrons_per_atom": 9.4, "centre_eV": -3.22, "lower_mark_eV": -4.7, "upper_mark_eV": -2.5}, "Ag 4d": {"electrons_per_atom": 9.8, "centre_eV": -5.46, "lower_mark_eV": -6.1, "upper_mark_eV": -4.3}, "Zn 3d": {"electrons_per_atom": 10.0, "centre_eV": -7.49, "lower_mark_eV": -7.6, "upper_mark_eV": -7.0}}, "states_at_the_fermi_level_per_eV_per_atom": 0.53, "mean_states_per_eV_per_atom_in_ranges_from_the_fermi_level": {"−1.5 to 0 eV": 0.41, "−0.3 to 0 eV": 0.4, "0 to 0.3 eV": 0.71, "0 to 1.5 eV": 0.75}, "shares_at_the_fermi_level_percent": {"La 5d": 44, "Pd 4d": 7, "La 4f": 5, "Ag 4d": 2, "the rest": 41}, "states_at_the_fermi_level_per_eV_per_atom_of_its_element": {"La 5d": 0.93, "La 4f": 0.11, "Pd 4d": 0.15, "Ag 4d": 0.04, "Zn 3d": 0.008}}, "ground_state": {"method": "r²SCAN", "program": "our DFT code", "energy_above_hull_meV_per_atom": 63, "magnetic_order": "none"}, "notes_on_the_results": {"notes": ["Within 1.5 eV of the Fermi level the density of states, per eV and atom and averaged over about 0.1 eV, is highest (0.98) at +0.70 eV. Within 1.5 eV of the Fermi level it is lowest (0.34) at −0.40 eV.", "The rest of the states lies in shells that aren't named, such as most elements' outer s, or in no orbital, as between the atoms. At the Fermi level it is so large that the named shells are a poor description. Most metals' empty p shells aren't projected on, so their neighbours' counts and shares take in part of that weight."]}, "run_times": {"this_property": ["Our DFT code, r²SCAN single point with density of states (4 atoms, 10×10×10 k-mesh, 17×17×17 k-mesh for the density of states): 1.8 min on 4 vCPUs (Intel Xeon)."]}}